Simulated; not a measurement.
{"formula": "BiSb3Te6", "space_group": "R-3m", "property": "core-level binding energy in X-ray photoemission", "of": {"line": "Bi 4f7/2"}, "method": {"name": "HSE06 without the valence electrons' spin–orbit coupling, with a core electron taken out of one atom in a supercell of 80 atoms, and the valence electrons relaxed (ΔSCF)", "program": "dft", "known_error": "In our tests without moments, this calculation in HSE06 put 15 measured lines of elements past Ti too low by 0.4 to 2.8 eV, so only differences between one element's crystals should be set against measurements."}, "notes": ["The hole leaves the supercell charged. The DFT code adds 0.05 eV for its periodic images, with the electrons' permittivity of 22.9 to 38.4 that it gives in r²SCAN.", "Counted from the valence band's top, an energy tells as much of that top as of the atom's charge, and a spectrum that is counted from the Fermi level would lie higher.", "If the valence band's top is mainly of the p states of Te, spin–orbit coupling would raise it, and the energy with it, by tenths of an eV.", "The energies are the calculation's own, with no measured line to set their scale. In the supercell, the DFT code's search for a lower state of the electrons was off. Satellites, vibrations and surfaces are left out.", "The remaining notes are on the crystal's structure and ground state.", "The ground state's band edges weren't searched for again with spin–orbit coupling, so its gap with that may be too wide. The ground state's two gaps alone don't show whether spin–orbit coupling has inverted the bands.", "Without spin–orbit coupling, the gap in r²SCAN+rVV10 of a compound of Pb, Bi or Po can be far wider than the real one, as it is in PbTe and Bi₂Te₃.", "With spin–orbit coupling a gap in r²SCAN+rVV10 is usually too narrow, unless the bands are inverted, so it needn't be nearer the real one than the gap without."], "structure": {"cell": {"a": 8.628, "c": 31.106}, "sites": [["Bi", "6c", 0, 0, 0.3984], ["Sb", "18h", 0.1659, 0.8341, 0.9363], ["Te", "3a", 0, 0, 0], ["Te", "6c", 0, 0, 0.2162], ["Te", "9e", 0.5, 0, 0], ["Te", "18h", 0.1621, 0.8379, 0.1192]], "relaxed_in": "r²SCAN+rVV10", "starting_structure": "an ordered model of a disordered alloy, made by putting other elements into a structure from the Materials Project or the Crystallography Open Database and relaxing it with the learned potential PET-OMat"}, "values": {"binding_energy_from_the_valence_band_top_eV": 156.48, "counted_from": "the valence band's top"}, "ground_state": {"method": "r²SCAN+rVV10", "program": "dft", "energy_above_hull_meV_per_atom": 0, "magnetic_order": "none"}, "notes_on_the_results": {"notes": ["The same calculation in plain r²SCAN gives 157.82 eV. Part of that difference is the core's own, and alike in all of the element's crystals."]}, "run_times": {"this_property": ["HSE06 single point (20 atoms, 16 k-points): 29 s on 16 vCPUs (AMD EPYC).", "r²SCAN DFPT permittivity and Born charges with their ground state (20 atoms, 4×4×4 k-mesh, 7×7×7 k-mesh for the density and further k-points of its own for the field's response): 8.6 min on 16 vCPUs (AMD EPYC).", "pydefect, image-charge correction: 2 s on 4 vCPUs (AMD EPYC).", "HSE06 ΔSCF core-level binding energy from a ground state and a spin-polarised core-hole run (80 atoms, 4 k-points): 3.7 h on 32 vCPUs (Intel Xeon).", "r²SCAN+rVV10 single point (20 atoms, 16 k-points): 7 s on 4 vCPUs (AMD EPYC).", "r²SCAN single point (20 atoms, 16 k-points): 12 s on 4 vCPUs (AMD EPYC).", "r²SCAN ΔSCF core-level binding energy from a ground state and a spin-polarised core-hole run (80 atoms, 4 k-points): 4.5 min on 16 vCPUs (AMD EPYC).", "Together these used 121 vCPU-hours."]}}